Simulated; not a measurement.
{"step": "CHCNH* → CHCN* + H*", "face": "η₂-CuAl(001)", "about": "Part of a network of reactions for the thermal atomic layer deposition of CuAl on itself. The slab was cut from the crystal at rev-vdW-DF2's lattice (a = 12.064, b = 4.085, c = 6.914 Å), and is 11.3 Å thick, with its lowest 70% of atoms held and Al and Cu outermost. That cell is monoclinic, with β = 124.9°. In rev-vdW-DF2 it had the lowest surface energy of 43 endings of 6 low-index faces that aren't polar, each in its smallest cell, at chemical potentials midway between those of the film's equilibria with its two neighbouring solids. In rev-vdW-DF2's tests of this slab with Cl, CO and an adatom, a finer k-mesh than the energies' moved an energy of adsorption by up to 0.02 eV (1.6%), a wider cell (where the site was the same) by 0.01 eV (1.1%), and more held layers by 0.05 eV (3.6%), where the percentages are of those energies' mean size. The film is taken to be this form of the crystal, though it may grow in another, or be amorphous.", "method": "Plane-wave PAW DFT in our DFT code. rev-vdW-DF2 made the structures and vibrations, from starts that learned potentials proposed, and r²SCAN+rVV10, optB88-vdW and RPBE are single points on those structures. optB88-vdW is close kin to rev-vdW-DF2, so their agreement shows little, and RPBE has no dispersion, so it binds large fragments too weakly. A star marks what is adsorbed. Each fragment is alone in its cell on a clean face, where a film that grows is crowded and rough. Energies are electronic, with no zero-point energy unless they say so. The slab is Al60Cu55, with its lowest 80 atoms held, in a cell of 1.23 nm² by 27.5 Å, with a dipole correction. Its k-mesh is 2×2 shifted for structures and 3×3 shifted for energies, which are extrapolated from a Gaussian smearing of 0.2 eV. Each energy had a search for lower electronic states. rev-vdW-DF2's also tested for a magnet, and the other methods have spin only where it found one. Wavenumbers are with the slab held still, so by the reduced mass the stretch of a bond to one of its atoms is too low, by up to about half where that atom is much the lighter. Reactants and products are each at their lowest found, and apart, from runs that aren't among those timed here. Atoms count as bonded within 1.22 times the sum of their covalent radii plus 0.1 Å, and hollows of different stacking aren't told apart.", "search": "The learned potential PET-MAD began 18 scans and 40 guesses with the bonds half made, and refined the lowest, which it also tried at 24 other places. Another learned potential climbed from 32 copies of the lowest tops. DFT tried 2 of the lowest paths, and a lower one may exist. Moves between sites and conformers are taken to be faster than the step. One calculator jumped between all these structures, which is the likely cause of any warning on its trajectory's energy.", "known_errors": ["Against 15 barriers of small molecules on Ru, Rh, Ir and NiAl, derived from measurements (three are those of functionals that match molecular beams, one of them RPBE), the mean absolute error was 0.41 eV (46% of the mean size) in rev-vdW-DF2, 0.50 (55%) in r²SCAN+rVV10, 0.35 (39%) in optB88-vdW and 0.16 (18%) in RPBE. On average rev-vdW-DF2 put the 7 from the gas 0.56 eV (77%) too low, the 5 splittings on the surface 0.29 eV (31%) too low and the 3 recombinations 0.28 eV (22%) too high. In rev-vdW-DF2, 29 differences between them of over 0.2 eV (0.87 on average) were 58% off, and 86% had the right sign. So rev-vdW-DF2 missed our pass mark (0.2 eV and 25%, with differences under 50% off and 85% right in sign). RPBE met it. Trends between faces are barely tested. No measured case had a halogen, a precursor or a large ligand, or was on Mo or a silicide.", "A random 162 steps were searched again on PET-MAD alone, about three times as hard and from another seed. In rev-vdW-DF2 its top was over 0.1 eV lower (about 14% of a typical barrier) in 24, and that much higher in 11. Only 10 of the lower ones were converged saddles that lead to the products, and those were at most 0.5 eV lower.", "As a test of the program alone, VASP made r²SCAN+rVV10 single points on the same structures for 1099 steps of smaller fragments without spin. Its barriers differed from our DFT code's by a mean 0.004 eV (0.6% of their mean size), and by at most 0.03."], "outcome": "The top is a saddle that was converged on DFT's forces, with a negative curvature along its mode. DFT relaxations from its two sides gave the structures before and after it. Those could stop at 0.05 eV/Å, so either may be a shelf and no true minimum.", "top_above_the_reactants_eV": {"rev-vdW-DF2": 0.78, "r²SCAN+rVV10": 0.92, "optB88-vdW": 0.75, "RPBE": 0.87, "range": "0.17 eV, 20% of their mean size (0.17 eV without RPBE)"}, "reaction_energy_eV": {"rev-vdW-DF2": -0.38, "r²SCAN+rVV10": -0.26, "optB88-vdW": -0.5, "RPBE": -0.33, "range": "0.24 eV, 65% of their mean size (0.24 eV without RPBE)", "signs": "agree"}, "rates": {"about": "By transition-state theory, at kT/h over the highest in free energy of the top and the two sides, with no tunnelling, diffusion or count of equivalent paths. Where two fragments meet, a constant is per site, and is to be multiplied by both coverages. The adsorbate's atoms vibrate harmonically on a rigid slab, with imaginary modes and those under 50 cm⁻¹ raised to that, which understates the entropy of what is loosely bound.", "°C": [200, 300, 400], "forward": {"rev-vdW-DF2_zero_point_change_to_the_top_eV": -0.19, "rev-vdW-DF2_prefactor_over_the_top_at_300_°C_per_s": "5.2e+12", "log10_rate_constant_per_s": {"rev-vdW-DF2": [6.4, 7.5, 8.3], "r²SCAN+rVV10": [4.9, 6.3, 7.3], "optB88-vdW": [6.8, 7.8, 8.6], "RPBE": [5.4, 6.8, 7.7], "range": [1.9, 1.5, 1.3], "range_without_RPBE": [1.9, 1.5, 1.3]}}, "backward": {"rev-vdW-DF2_zero_point_change_to_the_top_eV": -0.06, "rev-vdW-DF2_prefactor_over_the_top_at_300_°C_per_s": "9.4e+12", "log10_rate_constant_per_s": {"rev-vdW-DF2": [1.2, 3.3, 4.8], "r²SCAN+rVV10": [1.0, 3.1, 4.6], "optB88-vdW": [0.3, 2.5, 4.1], "RPBE": [0.8, 3.0, 4.5], "range": [0.9, 0.8, 0.7], "range_without_RPBE": [0.9, 0.8, 0.7]}}}, "in_rev-vdW-DF2": {"apart": {"CHCNH*": "C to 1 Al; N to 1 Al", "CHCN*": "C to 2 Al; N to 1 Al", "H*": "H to 1 Al"}, "along_the_path": {"before": {"eV_against_the_top_on_the_structures_mesh": -0.77, "parting_N4–H5_Å": 1.03, "bonded": "C to 1 Al; N to 1 Al"}, "top": {"eV_against_the_top_on_the_structures_mesh": 0.0, "parting_N4–H5_Å": 1.47, "bonded": "C to 1 Al; N to 1 Al; H to 1 Al"}, "after": {"eV_against_the_top_on_the_structures_mesh": -0.7, "parting_N4–H5_Å": 3.05, "bonded": "C to 1 Al; N to 1 Al; H to 1 Al"}}, "at_the_top": {"bonds_to_the_slab_Å": {"C1–Al(s)": [2.0], "N4–Al(s)": [1.94], "H5–Al(s)": [1.82]}, "own_bonds_Å": {"C1–H2": 1.09, "C1–C3": 1.31, "C3–N4": 1.24}, "bader_charge_e": -1.57, "bader_charges_e": {"C1": -0.49, "H2": 0.09, "C3": 0.52, "N4": -1.43, "H5": -0.26}, "work_function_eV": {"clean": 4.09, "with_it": 4.26}, "largest_move_of_a_slab_atom_Å": 0.36, "wavenumbers_cm-1": "1219i 106 162 260 342 418 500 536 598 810 912 926 1229 1917 3137", "structure_Å": "C1 0.00 0.00 2.11; H2 0.38 -0.57 2.96; C3 -0.41 1.24 2.12; N4 -0.93 2.31 1.79; H5 -2.34 2.03 1.47; Al(s) -0.02 -0.62 0.21; Al(s) -0.28 3.11 0.15; Al(s) -3.54 1.50 0.21"}}, "run_times": ["a search for a fragment's poses with the learned potential PET-MAD (120 atoms): 703 s on 16 vCPUs (AMD EPYC).", "a search for a step's saddles with the learned potential PET-MAD (120 atoms): 1,613 s on 16 vCPUs (AMD EPYC).", "rev-vdW-DF2 search for a saddle and its ends in our DFT code, with the learned potential PET-MAD choosing the steps (120 atoms): 1,044 s on 16 vCPUs (Intel Xeon).", "rev-vdW-DF2 relaxation of a slab in our DFT code (115 atoms): 109 s on 16 vCPUs (Intel Xeon).", "rev-vdW-DF2 single point on a slab in our DFT code, with a search for lower electronic states, 3 runs (115 to 120 atoms): 61 to 1,180 s each on 16 vCPUs (Intel Xeon).", "r²SCAN+rVV10 single point on a slab in our DFT code, with a search for lower electronic states, 2 runs (115 to 120 atoms): 171 to 311 s each on 16 vCPUs (AMD EPYC, Intel Xeon).", "optB88-vdW single point on a slab in our DFT code, with a search for lower electronic states, 2 runs (115 to 120 atoms): 69 to 266 s each on 16 vCPUs (AMD EPYC, Intel Xeon).", "RPBE single point on a slab in our DFT code, with a search for lower electronic states, 2 runs (115 to 120 atoms): 43 to 71 s each on 16 vCPUs (AMD EPYC).", "searches for saddles and their ends with a learned potential, and not DFT (120 atoms): 14 s on one shared H100.", "rev-vdW-DF2 force constants of an adsorbate by finite differences in our DFT code (120 atoms): 673 s on 16 vCPUs (AMD EPYC)."]}